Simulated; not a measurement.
{"formula": "C17H11N3O3", "space_group": "P2_1", "property": "effective masses", "method": {"name": "r²SCAN+rVV10 without spin–orbit coupling or phonons, as the bare bands' conductivity masses, averaged over each edge's carriers at 300 K", "program": "The DFT code and BoltzTraP2 26.3.1"}, "notes": ["A carrier's mass is the harmonic mean over directions.", "The distance to the next band is the least at one k-point, among the states within 0.1 eV of the edge.", "A density-of-states mass gives the effective density of states at 300 K, and can lie under the conductivity mass where a band isn't parabolic.", "Values are capped at 50 mₑ. A heavier mass is only rough, and the interpolation's noise can make it far too light.", "Coordinates of k are in the reciprocal axes of the conventional cell."], "caution": "The crystal's structure or ground state is in some doubt; see the notes after the results.", "structure": {"cell": {"a": 3.814, "b": 14.672, "c": 11.284, "beta": 95.02}, "sites": [["C", "2a", -0.0058, 0, 0.3965], ["C", "2a", 0.0397, 0.3152, 0.0945], ["C", "2a", 0.0511, 0.496, 0.482], ["C", "2a", 0.0564, 0.0666, 0.5945], ["C", "2a", 0.1474, 0.0755, 0.3504], ["C", "2a", 0.1741, 0.4063, 0.0665], ["C", "2a", 0.1786, 0.4887, 0.1295], ["C", "2a", 0.2186, 0.1453, 0.549], ["C", "2a", 0.2575, 0.307, 0.9069], ["C", "2a", 0.2676, 0.1479, 0.4252], ["C", "2a", 0.2938, 0.4023, 0.9544], ["C", "2a", 0.3057, 0.5661, 0.0746], ["C", "2a", 0.4195, 0.4786, 0.9], ["C", "2a", 0.4215, 0.5612, 0.9613], ["C", "2a", 0.4474, 0.7923, 0.543], ["C", "2a", 0.4407, 0.2236, 0.3808], ["C", "2a", 0.4825, 0.2854, 0.5768], ["H", "2a", 0.0929, 0.4437, 0.6611], ["H", "2a", 0.1347, 0.2552, 0.749], ["H", "2a", 0.1789, 0.4381, 0.4449], ["H", "2a", 0.1745, 0.0816, 0.2558], ["H", "2a", 0.317, 0.6295, 0.1238], ["H", "2a", 0.3096, 0.8507, 0.5747], ["H", "2a", 0.4377, 0.8397, 0.361], ["H", "2a", 0.5111, 0.2741, 0.8984], ["H", "2a", 0.5163, 0.4738, 0.8128], ["H", "2a", 0.5184, 0.6227, 0.922], ["H", "2a", 0.4883, 0.2265, 0.2878], ["O", "2a", 0.0435, 0.3022, 0.8026], ["O", "2a", 0.1054, 0.7884, 0.8214], ["O", "2a", 0.0971, 0.2584, 0.0024], ["N", "2a", 0.0008, 0.566, 0.2844], ["N", "2a", 0.0801, 0.4886, 0.2461], ["N", "2a", 0.3227, 0.2153, 0.6224]], "relaxed_in": "r²SCAN+rVV10", "starting_structure": "a measured one from the Crystallography Open Database"}, "values": {"electron_mass_mₑ": 11, "electron_masses_by_direction_mₑ": {"normal to the ab plane": 5.7, "along a": 10, "along b": "over 50"}, "electron_density_of_states_mass_mₑ": 9.4, "effective_density_of_conduction_states_at_300_K_per_cm3": 7.3e+20, "conduction_bottom_at": "zone-boundary point k = (0.5, 0.5, 0)", "distance_to_the_next_conduction_band_eV": 0.0, "hole_mass_mₑ": 31, "hole_masses_by_direction_mₑ": {"at 16° from c": 16, "at 16° from the normal to the bc plane": 31, "along b": "over 50"}, "hole_density_of_states_mass_mₑ": 13, "effective_density_of_valence_states_at_300_K_per_cm3": 1.2e+21, "valence_top_at": "Γ", "distance_to_the_next_valence_band_eV": 0.0}, "ground_state": {"method": "r²SCAN+rVV10", "program": "dft", "energy_above_hull_meV_per_atom": 279, "magnetic_order": "none"}, "notes_on_the_results": {"notes": ["Electrons, whose edge lies at the zone-boundary point k = (0.5, 0.5, 0): 5.72 mₑ normal to the ab plane, 10.2 along a and 150 along b, with a harmonic mean of 10.7. Their density-of-states mass, with all bands and valleys, is 9.44 mₑ. Two bands meet at the edge, to within 5 meV.", "Holes, whose edge lies at Γ: 16.5 mₑ at 16° from c, 30.7 at 16° from the normal to the bc plane and 190 along b, with a harmonic mean of 30.6. Their density-of-states mass, with all bands and valleys, is 13.4 mₑ. At the edge's own wavevector, the next band lies 0.01 eV lower. Among the states within 0.1 eV of the edge, that vertical distance falls to zero.", "The remaining notes are on the crystal's structure and ground state.", "Its volume ends 6% smaller than in the measured structure from which it began. The calculation leaves out thermal and zero-point expansion.", "In our tests on crystals of molecules, so narrow a gap in r²SCAN+rVV10 was typically 25 to 40% narrower than HSE06's, which may itself be too narrow."], "on_the_method": {"known_error": "We have no test on crystals of molecules or on bands as narrow as its electrons' and holes', whose masses depend strongly on the functional, and whose real carriers often hop as small polarons."}}, "run_times": {"this_property": ["r²SCAN+rVV10 single point with band energies, 5 runs (68 atoms, 16 k-points): from 13 s (bands at 1 k-point) to 2.0 min (bands at 320 k-points) on 16 vCPUs (AMD EPYC), summing to 5.7 min.", "BoltzTraP2, band interpolation and Boltzmann transport (68 atoms, 6 bands, 128 irreducible k-points): 3 s on 4 vCPUs (AMD EPYC).", "Together these used 91 vCPU-minutes."]}}